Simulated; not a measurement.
{"formula": "Ba2CrSe3", "space_group": "Pnma", "property": "band gap", "method": {"name": "HSE06, without phonons or spin–orbit coupling", "program": "dft", "known_error": "In our tests on 44 magnetic insulators of 3d metals, HSE06 missed the measured gap, mostly an edge of absorption, by 0.7 eV on average, and was usually too wide."}, "notes": ["The least direct gap is taken within one spin.", "HSE06's band edges were sought on its k-mesh, at points where the ground state's bands lie at or near their edges, and where its own levels pointed to a narrower gap. So a place that symmetry doesn't fix is usually taken from those bands, and is only rough.", "HSE06 can open a false gap in a magnetic chalcogenide, pnictide or intermetallic compound of V, Cr, Fe, Co or Ni that is really a metal, or make a real gap far too wide: in one of our tests three times the measured one.", "Coordinates of k are in the reciprocal axes of the conventional cell.", "The remaining notes are on the crystal's structure and ground state.", "Without a U, r²SCAN+rVV10 can turn an insulating sulfide or selenide with moments into a metal, as r²SCAN did GaV₄S₈ in our tests, though most such metals had no gap in HSE06 either.", "r²SCAN+rVV10 can give a metal moments that are too large, or that the real one lacks, and can choose the wrong order.", "r²SCAN puts the magnetic metals Cr, Fe and Co too low in energy beside many of their compounds, so this crystal's energy above the hull may be too high."], "caution": "The crystal's structure or ground state is in some doubt; see the notes after the results.", "structure": {"cell": {"a": 9.049, "b": 4.523, "c": 17.488}, "sites": [["Ba", "4c", 0.0917, 0.25, 0.2117], ["Ba", "4c", 0.2424, 0.25, 0.9555], ["Cr", "4c", 0.1211, 0.25, 0.6305], ["Se", "4c", 0.1725, 0.25, 0.7712], ["Se", "4c", 0.3732, 0.25, 0.5698], ["Se", "4c", 0.4919, 0.25, 0.1016]], "relaxed_in": "r²SCAN+rVV10", "starting_structure": "a guess, made by putting other elements into another crystal's structure, and relaxing or resizing it with learned potentials"}, "values": {"band_gap_eV": 0.83, "gap_type": "indirect", "valence_top_at": "Γ", "conduction_bottom_at": "near k = (0, 0.39, 0)", "least_direct_gap_eV": 1.31, "least_direct_gap_at": "near k = (0, 0.33, 0)"}, "ground_state": {"method": "r²SCAN+rVV10", "program": "dft", "energy_above_hull_meV_per_atom": 69, "band_gap_eV": 0.0, "magnetic_order": "ferromagnetic", "kind_of_order_is_decided_in_this_method": false}, "notes_on_the_results": {"notes": ["Both edges belong to the majority spin.", "The structure was relaxed as a metal's, since r²SCAN+rVV10 leaves it no gap.", "The remaining notes are on the crystal's structure and ground state.", "The magnetic order is undecided, since the lowest states are too close to rank with confidence."]}, "run_times": {"this_property": ["HSE06 single point with band energies, 2 runs (24 atoms, 18 k-points, bands at 10 k-points, spin-polarised): 4.7 to 4.9 min each on 32 vCPUs (Intel Xeon).", "PBEsol+U single point, 2 runs (24 atoms, 6 k-points, spin-polarised): 23 to 28 s each on 4 vCPUs (Intel Xeon).", "PBEsol+U search for the lowest filling of the orbitals (24 atoms, 6 k-points, spin-polarised, light settings): 4.8 min on 4 vCPUs (Intel Xeon).", "Together these used 5.5 vCPU-hours."]}}